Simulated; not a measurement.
{"formula": "NaZn4As3", "space_group": "R-3m", "property": "effective masses", "method": {"name": "r²SCAN without spin–orbit coupling or phonons, as the bare bands' conductivity masses, averaged over each edge's carriers at 300 K", "program": "The DFT code and BoltzTraP2 26.3.1"}, "notes": ["A carrier's mass is the harmonic mean over directions.", "The distance to the next band is the least at one k-point, among the states within 0.1 eV of the edge.", "Spin–orbit coupling splits a degenerate valence top, and can make the holes' density-of-states mass lighter.", "Coordinates of k are in the reciprocal axes of the conventional cell."], "caution": "Some of these results are doubtful; see the notes after them.", "values": {"electron_mass_mₑ": 0.26, "electron_masses_by_direction_mₑ": {"in the ab plane": 0.22, "along c": 0.38}, "electron_density_of_states_mass_mₑ": 1.4, "effective_density_of_conduction_states_at_300_K_per_cm3": 3.9e+19, "conduction_bottom_at": "near k = (0.38, 0, 1.03)", "distance_to_the_next_conduction_band_eV": 0.75, "hole_mass_mₑ": 0.51, "hole_masses_by_direction_mₑ": {"in the ab plane": 0.37, "along c": 1.9}, "hole_density_of_states_mass_mₑ": 0.99, "effective_density_of_valence_states_at_300_K_per_cm3": 2.5e+19, "valence_top_at": "Γ", "distance_to_the_next_valence_band_eV": 0.0}, "structure": {"cell": {"a": 4.134, "c": 32.785}, "sites": [["Na", "3a", 0, 0, 0], ["Zn", "6c", 0, 0, 0.1992], ["Zn", "6c", 0, 0, 0.4084], ["As", "3b", 0, 0, 0.5], ["As", "6c", 0, 0, 0.2737]], "relaxed_in": "r²SCAN", "starting_structure": "a measured one from the Crystallography Open Database"}, "ground_state": {"method": "r²SCAN", "program": "dft", "energy_above_hull_meV_per_atom": 0, "magnetic_order": "none"}, "notes_on_the_results": {"notes": ["Two bands meet at the valence top.", "The gap of these bands, 0.40 eV, is well under HSE06's with spin–orbit coupling, 0.67, so a light band's mass is probably too light.", "The remaining notes are on the crystal's structure and ground state.", "In r²SCAN, a gap as narrow as this crystal's is often half the real one, or less."], "on_the_method": {"known_error": "These bands' gap is far from HSE06's, which our tests don't cover, and a light band's mass can then be off by a factor of two or more."}}, "run_times": {"this_property": ["r²SCAN single point with band energies, 2 runs (8 atoms, 169 k-points): 8 s (bands at 1 k-point) and 11 s (bands at 49 k-points) on 4 vCPUs.", "r²SCAN single point with band energies, 5 runs (8 atoms, 169 k-points): from 7 s (bands at 320 k-points) to 10 s (bands at 253 k-points) on 16 vCPUs (AMD EPYC), summing to 44 s.", "BoltzTraP2, band interpolation and Boltzmann transport (8 atoms, 6 bands, 701 irreducible k-points): 31 s on 4 vCPUs (AMD EPYC).", "Together these used 15 vCPU-minutes."]}}